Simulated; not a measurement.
{"conductor": "NiSi (MnP type)", "space_group": "Pnma (62)", "shape": "a free-standing wire along [001]", "atoms_in_the_bare_cut's_repeat": "Ni10Si10", "nominal_diameter_nm_at_r²SCAN's_lattice": 0.74, "series": ["The wires of NiSi (MnP type) along [001]", "Conductors' bare wires of about 0.8 nm in diameter"], "about": "The ballistic conductance counts the channels that are open along the current, with the atoms at rest. It's the most that this perfect periodic structure could pass, with ideal contacts, and isn't a resistivity: a real line conducts far less once it's longer than a mean free path, and roughness can scatter its surface's states most.", "method": "Plane-wave PAW DFT in VASP, in r²SCAN, PBEsol and RPBE, at 450 eV, with the datasets Si and Ni, about 11 Å of vacuum and no dipole correction. The structure is r²SCAN's, and in PBEsol and RPBE it's scaled evenly to that method's own bulk volume, without being relaxed again. The self-consistent run, which gives the work function, has a Gaussian smearing of 0.06 eV, and k-points that span 60 Å or more. In its fixed potential we took the bands and their slopes at 36 k-points in r²SCAN, on a mesh that is 3 times as fine near the Fermi level. Our own script then continued each level linearly across its cell of that mesh, found the chemical potential at 300 K, and averaged the number of open channels over the electrons' energies. The bulk's values are calculated likewise, along the same direction. The nominal diameter and cross-section are those of a cylinder that holds the conductor's atoms at the bulk's mean volume for an atom. The excess energy is at 0 K, over as much of the bulk crystal as its atoms make. 1 fΩ m² is 10⁻¹⁵ Ω m², and one quantum is 77.5 µS.", "structure_found_by": "Of the round cuts of about this diameter through the crystal, we took the one that breaks the fewest bonds for its girth and keeps near the formula, by a count of bonds and not by DFT. It keeps r²SCAN's bulk lattice along its axis, in the shortest repeat. PBEsol relaxed all its atoms, both as cut and from a shaken start with no symmetry. The shaken one ended no lower, to within 7 meV, so r²SCAN then relaxed the other. Longer repeats and other packings weren't searched, so it needn't be the lowest form, and a real wire might reconstruct or break up. r²SCAN's relaxation has 0.1 eV of smearing, and k-points that span 40 Å or more. With those it also tried a start with parallel moments and one with mixed signs. No moment of 0.1 μB stayed that lowers the cell by 3 meV, so the final runs start with no spin. r²SCAN was also searched again with its final run's settings, from parallel and mixed moments, and the lowest settled state is taken if it's over 3 meV lower, in that method alone and with no further relaxation.", "tests": "Our sums gave free electrons' exact conductance within 1% in one, two and three dimensions, but they can miscount at a node or a small gap, usually upwards, unless the mesh there is very fine. Several metals' bulk conductances are within about 1% of those that a second code, our DFT code, gave by another method, and CoSi's and CuAl2's within 3%. A finer mesh moved most tested bulks' by at most about 1%. In six wires, of Cu, Ru, Mo, NiAl, CoSi and NbAs, a cutoff of 600 eV, 5 Å more vacuum or denser k-points in the self-consistent run moved r²SCAN's conductance by at most 1.3%, its excess energy by 0.2% and its work function by 0.09 eV (2%). Two other settings matter more. ", "lab_check": "The conductance hasn't been checked against measurements. The work functions missed our check, on 24 clean faces of ten elements, in films of 1.5 nm or more, against Derry, Kern and Worth's recommended values (as arXiv:1902.07811 quotes them). On average r²SCAN's were 0.28 eV (5.9%) off, PBEsol's 0.20 eV (4.2%) and RPBE's 0.41 eV (8.7%), mostly too low, where our mark was 5%. Their changes between faces were 38 to 43% off, against a mark of 35%, though about 89% had the right sign.", "doubts": ["Some of these results are doubtful; see the notes after them."], "results": {"r²SCAN": {"ballistic_conductance_along": {"[001]": {"in_quanta_of_2e2_over_h": 3.05, "per_area_of_the_cross_section_per_fOhm_m2": 0.553, "the_bulk's_per_fOhm_m2": 0.502, "over_the_bulk's": 1.1, "quanta_with_the_chemical_potential_shifted_by_eV": {"-0.2": 1.53, "-0.1": 1.39, "+0.1": 4.02, "+0.2": 2.64}, "conductivity_over_the_bulk's_if_all_states_had_one_lifetime": 0.504}}, "density_of_states_at_the_chemical_potential_per_eV_and_atom_of_the_conductor": 0.558, "the_bulk's_density_of_states": 0.248, "work_function_eV": 4.66, "excess_energy_eV_per_atom": 0.859, "excess_energy_per_nominal_surface_J_m2": 2.13}, "PBEsol": {"lengths_scaled_by": 0.9976, "ballistic_conductance_along": {"[001]": {"in_quanta_of_2e2_over_h": 2.92, "per_area_of_the_cross_section_per_fOhm_m2": 0.533, "the_bulk's_per_fOhm_m2": 0.511, "over_the_bulk's": 1.04, "quanta_with_the_chemical_potential_shifted_by_eV": {"-0.2": 1.5, "-0.1": 1.41, "+0.1": 3.79, "+0.2": 2.91}, "conductivity_over_the_bulk's_if_all_states_had_one_lifetime": 0.448}}, "density_of_states_at_the_chemical_potential_per_eV_and_atom_of_the_conductor": 0.6, "the_bulk's_density_of_states": 0.258, "work_function_eV": 4.66, "excess_energy_eV_per_atom": 0.905, "excess_energy_per_nominal_surface_J_m2": 2.26}, "RPBE": {"lengths_scaled_by": 1.0158, "ballistic_conductance_along": {"[001]": {"in_quanta_of_2e2_over_h": 3.19, "per_area_of_the_cross_section_per_fOhm_m2": 0.562, "the_bulk's_per_fOhm_m2": 0.49, "over_the_bulk's": 1.15, "quanta_with_the_chemical_potential_shifted_by_eV": {"-0.2": 1.6, "-0.1": 1.53, "+0.1": 3.89, "+0.2": 3.11}, "conductivity_over_the_bulk's_if_all_states_had_one_lifetime": 0.54}}, "density_of_states_at_the_chemical_potential_per_eV_and_atom_of_the_conductor": 0.61, "the_bulk's_density_of_states": 0.276, "work_function_eV": 4.5, "excess_energy_eV_per_atom": 0.704, "excess_energy_per_nominal_surface_J_m2": 1.69}}, "agreement_on_the_conductance_per_area": {"[001]": {"range_across_methods_as_percent_of_their_mean": 5, "it_is": "above the bulk's in every method"}}, "inside_the_wire": {"about": "In r²SCAN. The shares of the conductance along [001] weigh each state by its projections on the atoms' spheres, which favour d orbitals.", "a_bond_joins_atoms_of_the_ideal_cut_within_A": 2.72, "percent_of_the_bulk's_bonds_lost": 31, "mean_change_in_a_bond's_length_percent": -1.8, "widest_distance_across_between_nuclei_A": 7.8, "percent_of_atoms_that_lost_a_bond": 80, "percent_of_the_conductance_on_those": 85}, "structure_in_r²SCAN": {"repeat_A": [[5.5713, 0.0, 0.0]], "currents'_directions": {"[001]": [1.0, 0.0, 0.0]}, "atoms_A": [["Ni", 3.873, 5.202, 7.995], ["Ni", 1.698, 3.848, 7.68], ["Si", 5.353, 3.523, 8.868], ["Si", 0.219, 5.527, 6.807], ["Si", 3.333, 3.861, 5.965], ["Si", 2.238, 5.189, 9.71], ["Ni", 3.745, 2.53, 7.729], ["Ni", 1.826, 6.52, 7.946], ["Ni", 1.165, 4.063, 5.259], ["Ni", 4.406, 4.987, 10.416], ["Si", 5.559, 6.378, 9.156], ["Si", 0.012, 2.672, 6.52], ["Ni", 4.701, 5.371, 4.845], ["Ni", 0.871, 3.679, 10.831], ["Si", 3.345, 6.526, 6.21], ["Si", 2.226, 2.524, 9.464], ["Ni", 1.374, 6.561, 5.234], ["Ni", 4.198, 2.489, 10.441], ["Si", 2.917, 3.901, 11.692], ["Si", 2.655, 5.149, 3.983]]}, "notes_on_the_results": {"doubts": ["An atom moved by 0.9 Å from the ideal cut, so this has partly rebuilt itself, and may no longer have the named faces or the crystal's packing.", "In r²SCAN, PBEsol and RPBE the conductance changes by over half within 0.1 eV of the chemical potential, so a small error in the levels would move it much."]}, "run_times": ["r²SCAN relaxation of a bulk crystal, in VASP, 2 runs (8 atoms): 88 to 351 s each on 16 vCPUs (AMD EPYC).", "r²SCAN bands of a bulk crystal, in VASP (8 atoms): 718 s on 32 vCPUs (AMD EPYC).", "PBEsol relaxation of a bulk crystal, in VASP, which ended unfinished (8 atoms): 273 s on 16 vCPUs (AMD EPYC).", "PBEsol relaxation of a bulk crystal, in VASP (8 atoms): 122 s on 16 vCPUs (AMD EPYC).", "PBEsol bands of a bulk crystal, in VASP (8 atoms): 364 s on 32 vCPUs (AMD EPYC).", "RPBE relaxation of a bulk crystal, in VASP, which ended unfinished (8 atoms): 314 s on 16 vCPUs (AMD EPYC).", "RPBE relaxation of a bulk crystal, in VASP (8 atoms): 87 s on 16 vCPUs (AMD EPYC).", "RPBE bands of a bulk crystal, in VASP (8 atoms): 421 s on 32 vCPUs (AMD EPYC).", "PBEsol relaxation of a wire, in VASP, which ended unfinished, 2 runs (20 atoms): 644 to 674 s each on 32 vCPUs (AMD EPYC).", "PBEsol relaxation of a wire, in VASP, 2 runs (20 atoms): 372 to 425 s each on 32 vCPUs (AMD EPYC).", "r²SCAN relaxation of a wire, in VASP (20 atoms): 322 s on 32 vCPUs (AMD EPYC).", "r²SCAN single point of a wire, in VASP, 4 runs (20 atoms): 281 to 478 s each on 32 vCPUs (AMD EPYC, Intel Xeon).", "r²SCAN bands of a wire, in VASP (20 atoms): 1,047 s on 32 vCPUs (AMD EPYC).", "r²SCAN single point of a bulk crystal, in VASP (8 atoms): 323 s on 16 vCPUs (AMD EPYC).", "PBEsol bands of a wire, in VASP (20 atoms): 588 s on 32 vCPUs (AMD EPYC).", "PBEsol single point of a bulk crystal, in VASP (8 atoms): 138 s on 16 vCPUs (AMD EPYC).", "RPBE bands of a wire, in VASP (20 atoms): 539 s on 32 vCPUs (Intel Xeon).", "RPBE single point of a bulk crystal, in VASP (8 atoms): 141 s on 16 vCPUs (AMD EPYC)."]}